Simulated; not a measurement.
{"formula": "Sc4TiAu5", "space_group": "P4/mmm", "property": "electric field gradients and quadrupole couplings", "method": {"name": "r²SCAN", "program": "dft", "known_error": "In our tests on 74 crystals, none a known magnet or with a U, 83 quadrupole couplings lay typically 10% from the measured ones, but small ones can be far off, and in four salts with nearly degenerate d orbitals Fe's Mössbauer splittings were mostly 1.6 to 3 times too large."}, "notes": ["Spin–orbit coupling is left out, which can move the gradients at and beside Au. In our tests it moved some heavy elements' by next to nothing, and Bi's in Bi₂Se₃ by over half.", "The gradients are those of the magnetic state, whose order, uneven filling of the orbitals or slight distortion can give a site a gradient or an asymmetry that the structure's symmetry forbids. An NQR line leaves out the hyperfine field of that order, which would split it.", "The remaining notes are on the crystal's structure and ground state.", "r²SCAN can give a metal moments that are too large, or that the real one lacks, and can choose the wrong order."], "caution": "Some of these results are doubtful; see the notes after them.", "values": {"sites": null}, "structure": {"cell": {"a": 3.379, "c": 16.598}, "sites": [["Sc", "2g", 0, 0, 0.1932], ["Sc", "2g", 0, 0, 0.3979], ["Ti", "1a", 0, 0, 0], ["Au", "1d", 0.5, 0.5, 0.5], ["Au", "2h", 0.5, 0.5, 0.0946], ["Au", "2h", 0.5, 0.5, 0.2964]], "relaxed_in": "r²SCAN", "starting_structure": "a calculated one from the Alexandria database"}, "ground_state": {"method": "r²SCAN", "program": "dft", "energy_above_hull_meV_per_atom": 42, "magnetic_order": "ferromagnetic", "kind_of_order_is_decided_in_this_method": false}, "notes_on_the_results": {"notes": ["The gradients are for atoms at rest. Vzz is the tensor's principal value of largest size, in 10²¹ V/m², and η its asymmetry. C_Q is the size of eQVzz/h, for ¹⁹⁷Au, which has spin 3/2 and Q = +547 mb (Stone, IAEA, INDC(NDS)-0833, 2021). A site's number counts its element's sites in the structure's order. None is given as a value, since a gradient at Au didn't settle.", "The gradient at Au1 didn't settle, since its Vzz of about −0.21 changes by 0.19 on a coarser mesh of k-points.", "At Au2, Vzz = −0.55 along c (towards a neighbouring Au) and η = 0, so ¹⁹⁷Au has C_Q = 7.23 MHz and its NQR line at 3.62 MHz. A coarser mesh of k-points changes it by 19%.", "The gradient at Au3 didn't settle, since its Vzz of about +0.16 changes by 0.20 on a coarser mesh of k-points.", "By Löwdin's projections, Au2's d orbitals hold 9.60 electrons, and dxy + dx²−y² − (dxz + dyz)/2 − dz² is 0.00, with z along the axis of Vzz. These counts move charge from anions to cations, so they compare only between sites with like neighbours, and to about 0.03 electron. A positive imbalance makes Vzz more positive, but uneven p orbitals, which aren't counted, often outweigh it.", "Vzz at other sites: Sc1 −0.52, Sc2 −0.01, Ti −0.64.", "At another element's site that isn't called unsure, a coarser mesh of k-points may change the gradient by up to a quarter, or by 0.04 × 10²¹ V/m² where it is small.", "The remaining notes are on the crystal's structure and ground state.", "The magnetic order is undecided, since the lowest states are too close to rank with confidence."]}, "run_times": {"this_property": ["r²SCAN single point with electric field gradients, 2 runs (10 atoms, spin-polarised, 800 eV cutoff): 76 s (1,014 k-points) and 1.7 min (2,166 k-points) on 16 vCPUs (AMD EPYC).", "r²SCAN single point (10 atoms, 484 k-points, spin-polarised): 29 s on 16 vCPUs (AMD EPYC).", "Together these used 55 vCPU-minutes."]}}